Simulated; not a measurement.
{"formula": "FeNbMoO6", "space_group": "P4_2nm", "property": "Bader charges", "method": {"name": "r²SCAN+U (U = 2.5 eV on Fe and 2.7 eV on Mo), with Bader's analysis of the density", "program": "our DFT code", "known_error": "In our tests on over 100 crystals, our DFT code's and VASP's mean charges of an element differed by 0.01 e in the median, and by about 0.3 e at most, in perchlorates, where our DFT code's match a calculation with all the electrons."}, "notes": ["A Bader charge is not an oxidation state: in a salt it's usually smaller, and in an alloy it also counts how the atoms share the space.", "Our own script averages the atoms' charges, and gives any maximum of the density on a bond between two like atoms of a non-metal or metalloid to those atoms.", "The remaining notes are on the crystal's structure and ground state.", "The gap in r²SCAN+U may be too narrow, but a U on Mo or W can also open a gap in a crystal that is really a metal.", "r²SCAN+U can choose the wrong magnetic order, or give one to a crystal that really has none."], "structure": {"cell": {"a": 4.683, "c": 9.362}, "sites": [["Fe", "2a", 0, 0, 0], ["Nb", "2a", 0, 0, 0.3382], ["Mo", "2a", 0, 0, 0.6652], ["O", "4c", 0.1934, 0.1934, 0.497], ["O", "4c", 0.2077, 0.2077, 0.8201], ["O", "4c", 0.2151, 0.2151, 0.1766]], "relaxed_in": "r²SCAN+U (U = 2.5 eV on Fe and 2.7 eV on Mo)", "starting_structure": "a calculated one from the Alexandria database"}, "values": {"mean_charges_e": {"Fe": 1.55, "Nb": 2.89, "Mo": 2.69, "O": -1.19}, "mean_basin_volumes_Å3": {"Fe": 9.4, "Nb": 9.0, "Mo": 9.4, "O": 12.5}}, "ground_state": {"method": "r²SCAN+U", "program": "our DFT code", "energy_above_hull_meV_per_atom": 56, "magnetic_order": "antiferromagnetic"}, "run_times": {"this_property": ["Our DFT code, r²SCAN+U single point with Bader charges (36 atoms, 100 k-points, spin-polarised): 65 s on 16 vCPUs (Intel Xeon)."]}}